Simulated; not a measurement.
{"formula": "UPTe", "space_group": "I4/mmm", "property": "phonon spectrum", "method": {"name": "harmonic phonons by finite displacements in r²SCAN", "program": "Our DFT code for the forces and phonopy 4.13 for the dynamical matrices, with our own scripts for the force constants, their interpolation and the sums", "known_error": "In our tests of r²SCAN, 11 of 136 crystals with a measured structure had an imaginary mode, and in 7 crystals whose lowest mode was at 20i to 73i cm⁻¹, VASP's lay within 9 cm⁻¹ of it. Those tests had phonopy's usual interpolation, and not this one, which hasn't been tested against measurement. It's least sure for the softest sound waves, which it can make too stiff or too soft, above all in layers, chains or molecules."}, "notes": ["The force constants are from frozen waves at 12 distinct wavevectors, on a superlattice that is at least 11 Å across.", "Its magnetic state has less symmetry than its space group, as has any distortion that comes with it, which can split modes, and where it makes two kinds of one named point, the softer is listed.", "The electrons are smeared by 0.15 eV, which weakens any anomaly that comes from the Fermi surface.", "The zone's boundary is listed only where a wave doubles the cell.", "The k-points can move a metal's low modes far: in our tests a denser mesh raised one by half in one metal, and made a large imaginary one real in another.", "A negative frequency is an imaginary one.", "Wavevectors q are in the reciprocal axes of the conventional cell.", "The vibrations are calculated without spin–orbit coupling, which can shift them with such heavy atoms.", "The remaining notes are on the crystal's structure and ground state.", "A partly filled 5f shell has several states in r²SCAN, and a calculation can end in one that is up to 0.1 eV per atom above the lowest, with another gap and another ranking of the magnetic orders. In our tests, r²SCAN's volumes for metals with moments on uranium ran from 4% too small to 7% too large.", "DFT can miss strong correlation in the 5f bands of uranium, so the real states at the Fermi level may be quite different.", "r²SCAN can give a metal moments that are too large, or that the real one lacks, and can choose the wrong order."], "caution": "Some of these results are doubtful; see the notes after them.", "values": {"has_imaginary_modes": true, "most_imaginary_frequency_cm-1": -104, "most_imaginary_at": "q = (1/2, 1/2, 1/2)", "highest_frequency_cm-1": 325, "optical_frequencies_at_gamma_cm-1": [70, 70, 90, 103, 116, 120, 124, 126, 132, 140, 142, 250, 276, 276, 325], "frequencies_at_zone_boundary_cm-1": {"q = (1/2, 1/2, 0)": [-104, 62, 77, 85, 87, 89, 97, 102, 107, 127, 132, 139, 142, 150, 254, 284, 297, 302], "q = (1/2, 0, 1/2)": [35, 59, 71, 73, 83, 88, 94, 111, 114, 114, 124, 127, 128, 155, 221, 267, 296, 301], "q = (0, 0, 1)": [36, 38, 48, 53, 55, 69, 110, 119, 123, 124, 126, 133, 136, 142, 249, 276, 278, 325]}, "dispersion_cm-1": {"(ζ, 0, 0)": {"ζ = 0": [0, 0, 0, 70, 70, 90, 103, 116, 120, 124, 126, 132, 140, 142, 250, 276, 276, 325], "ζ = 1/4*": [41, 47, 76, 77, 78, 79, 93, 109, 109, 118, 126, 131, 132, 149, 238, 272, 281, 317], "ζ = 1/2": [35, 59, 72, 72, 83, 88, 94, 111, 114, 114, 124, 127, 128, 155, 221, 267, 296, 301], "ζ = 3/4*": [46, 47, 59, 73, 91, 91, 93, 102, 104, 124, 126, 128, 136, 147, 238, 272, 282, 317], "ζ = 1": [36, 38, 48, 53, 55, 69, 110, 119, 123, 124, 126, 133, 136, 142, 249, 276, 278, 325]}, "(ζ, ζ, 0)": {"ζ = 0": [0, 0, 0, 70, 70, 90, 103, 116, 120, 124, 126, 132, 140, 142, 250, 276, 276, 325], "ζ = 1/8*": [33, 36, 52, 73, 77, 81, 106, 111, 119, 121, 128, 130, 137, 138, 248, 270, 278, 321], "ζ = 1/4": [37, 62, 65, 79, 83, 88, 101, 108, 108, 121, 123, 129, 137, 137, 247, 265, 285, 312], "ζ = 3/8*": [-79, 64, 80, 82, 83, 91, 98, 98, 114, 125, 129, 133, 138, 144, 251, 275, 294, 304], "ζ = 1/2": [-104, 62, 77, 85, 87, 89, 97, 102, 107, 127, 132, 139, 142, 150, 254, 284, 297, 302]}, "(0, 0, ζ)": {"ζ = 0": [0, 0, 0, 70, 70, 90, 103, 116, 120, 124, 126, 132, 140, 142, 250, 276, 276, 325], "ζ = 1/4*": [11, 12, 15, 68, 69, 87, 105, 117, 120, 124, 127, 131, 140, 142, 250, 276, 276, 325], "ζ = 1/2": [22, 23, 30, 64, 64, 81, 108, 119, 120, 124, 129, 130, 139, 142, 249, 276, 277, 325], "ζ = 3/4*": [32, 33, 42, 58, 58, 73, 110, 119, 122, 123, 128, 131, 137, 142, 249, 276, 278, 325], "ζ = 1": [36, 38, 48, 53, 55, 69, 110, 119, 123, 124, 126, 133, 136, 142, 249, 276, 278, 325]}}, "density_of_states": {"bin_width_cm-1": 20, "percent_of_modes": [0, 2, 6, 11, 16, 15, 22, 4, 0, 0, 0, 2, 5, 5, 5, 5, 1], "percent_imaginary": 1.9}, "mean_frequency_cm-1": null, "zero_point_energy_meV_per_atom": null, "vibrational_entropy_J_per_K_mol_atoms": null, "isochoric_heat_capacity_J_per_K_mol_atoms": null}, "structure": {"cell": {"a": 4.141, "c": 17.098}, "sites": [["U", "4e", 0, 0, 0.1115], ["P", "4c", 0, 0.5, 0], ["Te", "4e", 0, 0, 0.3161]], "relaxed_in": "r²SCAN", "starting_structure": "a measured one from the Crystallography Open Database"}, "ground_state": {"method": "r²SCAN", "program": "our DFT code", "energy_above_hull_meV_per_atom": 6, "magnetic_order": "antiferromagnetic"}, "notes_on_the_results": {"notes": ["For the interpolation, each force constant is shared among its pair's periodic images, with weights that fall as the seventh power of their distance, and the shares are then adjusted to meet Born and Huang's conditions of rotational invariance and zero stress. That leaves the modes at the superlattice's own wavevectors as they were calculated.", "4 of the displaced cells first ended in another electronic state, judging by their energies, and were run again with another solver until they kept the state at rest.", "The imaginary modes weren't calculated again with more k-points, although too few can make one where the bands are steep.", "There are imaginary modes at 2 of the 12 wavevectors that were calculated. The lowest calculated mode is 104i cm⁻¹ at q = (1/2, 1/2, 1/2). It has 91% of its kinetic energy on P, and moves the atoms mostly perpendicular to c. P moves furthest. So in r²SCAN the crystal would distort at 0 K, but that functional can invent such a mode in a magnetic metal. In our test it gave a stable ferromagnet (hcp Co) a mode of about 250i cm⁻¹ in two codes, where PBEsol has a real one at 266 cm⁻¹.", "The sums over the modes don't count as values, since they need every mode to be real. With every imaginary mode, which is 1.9% of all, taken as a real one of the same size, the sums over the zone give a mean frequency of 139 cm⁻¹, a zero-point energy of 25.8 meV per atom, and at 298 K an entropy of 39.5 and a heat capacity of 23.8 J/(K·mol of atoms). The lowest gap in the spectrum runs from 155 to 221 cm⁻¹.", "The forces are those of its calculated antiferromagnetic order at 0 K.", "The dispersion's lines are in the reciprocal axes of the conventional cell, and run from Γ up to the wave that doubles the primitive cell. A point with * is interpolated, which is least sure for the lowest branches, and can make a real mode imaginary, or an imaginary one real. The moments make some equivalent directions unlike. Each line is only one of those, and its indices don't say which.", "The remaining notes are on the crystal's structure and ground state.", "The ground state's moments on uranium are the spins alone, without the orbital moments that spin–orbit coupling brings. The real moments on uranium, and their order, may be quite different, and in many such metals they vanish.", "A distortion to a lower symmetry strains the crystal by up to 0.5%, which is averaged out in the structure that is given."]}, "run_times": {"this_property": ["Our DFT code, r²SCAN single point, 2 runs (spin-polarised): 2.5 min (6 atoms, 576 k-points) and 53 min (12 atoms, 288 k-points) on 4 vCPUs.", "Our DFT code, r²SCAN single point, 59 runs (spin-polarised): from 83 s (6 atoms, 576 k-points) to 47 min (24 atoms, 144 k-points) on 16 vCPUs, summing to 18 h.", "Our DFT code, r²SCAN single point, 6 runs (12 atoms, 288 k-points, spin-polarised): 7.8 to 13 min each on 32 vCPUs, summing to 59 min.", "Our DFT code, r²SCAN single point, with its SCF unconverged (24 atoms, 144 k-points, spin-polarised): 40 min on 16 vCPUs (Intel Xeon).", "Our DFT code, r²SCAN single point, out of memory, 2 runs (24 atoms, 144 k-points, spin-polarised): 1 to 2 s each on 32 vCPUs (Intel Xeon).", "phonopy, phonon spectrum and thermal properties from given force constants, 2 runs (6 atoms): 2 to 3 s each on 1 vCPU (Intel Xeon).", "phonopy, phonon density of states from given force constants (6 atoms): 1 s on 1 vCPU (Intel Xeon).", "phonopy, phonon dispersion from given force constants (6 atoms): 1 s on 1 vCPU (Intel Xeon).", "Together these used 328 vCPU-hours."]}}